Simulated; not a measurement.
{"formula": "WO3", "space_group": "P4/nmm", "property": "core-level shift in X-ray photoemission", "of": {"line": "O 1s", "reference": "IrO₂, in space group 136"}, "method": {"name": "r²SCAN without spin–orbit coupling, with a core electron taken out of one atom in a supercell of 64 atoms, and the valence electrons relaxed (ΔSCF). Our own script subtracts the reference crystal's result", "program": "VASP 6.6.1, with our DFT code and pydefect 0.10.1 for a charged supercell's images", "known_error": "In our tests on 16 lines of oxides with a gap, 11 shifts were 0.4 to 1.5 eV above the measured ones, by 1.1 on average, and the others, which were Ti's and those of the narrow-gap Bi₂O₂Se, were up to 0.8 below them."}, "notes": ["The hole leaves the supercell charged. The screening part includes a correction of +0.38 eV for its periodic images, with the electrons' permittivity of 4.2 to 6.6 that our DFT code gives in r²SCAN.", "Counted from the valence band's top, as the known error's measurements of such crystals are too, a shift tells as much of that top as of the atom's charge. Counted from the Fermi level, as most spectra are, the line would lie higher by up to that top's real distance from the conduction band. The top is r²SCAN's, whose error differs between kinds of state, so a small shift between two crystals with unlike tops may be the functional's.", "The sites of O are numbered as the structure lists them, and a value without a site is the mean over its atoms.", "A positive shift is a higher binding energy than the reference's. The initial-state part is from the level's depth in the ground state, and the screening part is positive where the hole is screened less well than in the reference. Satellites, vibrations and surfaces are left out.", "The level's depth is from the crystal's own cell, and the screening part from two runs of the supercell with the same settings, with the hole and without. There the hole's atom is a species of its own, and the others may have softer PAW files.", "The reference was calculated at its measured structure.", "The remaining notes are on the crystal's structure and ground state.", "A real form can lie above another if it is made at high pressure or temperature. DFT can also misrank two forms, as r²SCAN puts rutile above anatase, and hcp Co above bcc."], "caution": "The crystal's structure or ground state is in some doubt; see the notes after the results.", "structure": {"origin_choice": 2, "cell": {"a": 5.3, "c": 3.97}, "sites": [["W", "2c", 0.25, 0.25, 0.0702], ["O", "2c", 0.25, 0.25, 0.5083], ["O", "4d", 0, 0, 0]], "relaxed_in": "r²SCAN", "starting_structure": "a calculated one from the Materials Project"}, "values": {"binding_energy_from_the_valence_band_top_eV": 528.48, "binding_energy_shift_eV": -1.52, "initial_state_part_eV": -2.61, "screening_part_eV": 1.09, "binding_energy_from_the_valence_band_top_by_site_eV": {"O1": 528.7, "O2": 528.38}, "binding_energy_shift_by_site_eV": {"O1": -1.3, "O2": -1.62}, "initial_state_part_by_site_eV": {"O1": -2.34, "O2": -2.74}, "screening_part_by_site_eV": {"O1": 1.04, "O2": 1.12}, "counted_from": "the valence band's top", "reference_counted_from": "the Fermi level"}, "ground_state": {"method": "r²SCAN", "program": "our DFT code", "energy_above_hull_meV_per_atom": 10, "magnetic_order": "none"}, "notes_on_the_results": {"notes": ["The remaining notes are on the crystal's structure and ground state.", "The crystal lies 10 meV per atom above another structure of this formula, a measured one (COD 2106293) in space group P-1.", "At its size, the gap in r²SCAN is typically 20 to 40% too narrow, by our tests, and can be under half the real one."]}, "run_times": {"this_property": ["Our DFT code, r²SCAN DFPT permittivity and Born charges with their ground state (8 atoms, 300 k-points, further k-points of its own for the field's response): 25 s on 16 vCPUs (AMD EPYC).", "pydefect, image-charge correction: 2 s on 4 vCPUs (Intel Xeon).", "Its runs, timed or not, include those on its reference."]}}